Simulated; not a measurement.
{"formula": "K2SnBr4", "space_group": "P2_12_12", "property": "relaxed structure and formation energy", "method": {"name": "r²SCAN+rVV10", "program": "dft"}, "notes": ["A learned potential took the relaxation's first steps, and DFT finished it. No distortion of lower symmetry was looked for, except any that an order of spins or orbitals brings, so the crystal may be unstable against one.", "The values with spin–orbit coupling rest on a further run, with no atom moved. All the others leave it out.", "The hull is built from a list of measured and predicted phases of these elements, in the same method. Most of those were relaxed by a learned potential and then loosely by DFT, which in a few left the potential's cell as it was.", "A label such as Br1 counts that element's sites, in the structure's order.", "The formation energy is relative to bcc K, grey Sn and solid Br₂.", "The gap of a halide in r²SCAN+rVV10 is typically 25 to 35% too narrow, by our tests."], "values": {"formation_energy_eV_per_atom": -1.491, "energy_above_hull_meV_per_atom": 11, "cohesive_energy_eV_per_atom": 3.1, "band_gap_eV": 2.53, "gap_is_direct": false, "least_direct_gap_eV": 3.03, "density_g_per_cm3": 3.54, "volume_Å3_per_atom": 34.61, "magnetic_order": "none", "formation_energy_with_spin_orbit_eV_per_atom": -1.484, "band_gap_with_spin_orbit_eV": 2.48, "least_direct_gap_with_spin_orbit_eV": 2.96, "dimensions_of_bonding": 3, "is_polar": false, "nearest_neighbours_Å": {"Sn–Br": 2.93, "K–Br": 3.22}, "neighbours": {"K": "7 Br at 3.22 to 3.69 Å", "Sn": "6 Br (2 at 2.93, 2 at 2.95 and 2 at 3.13 Å) [SnBr₆ octahedron, angles 80 to 97°]", "Br1": "1 Sn at 2.93 Å and 4 K (1 at 3.22, 1 at 3.23 and 2 at 3.24 Å)", "Br2": "2 Sn at 2.95 and 3.13 Å and 3 K (2 at 3.37 and 1 at 3.69 Å)"}, "lowest_mixture_of_other_formulas": [{"formula": "KSn2Br5", "space_group": "I4/mcm", "share_of_atoms": 0.571, "formation_energy_eV_per_atom": -1.143, "structure_is_from": "the Materials Project"}, {"formula": "KBr", "space_group": "Fm-3m", "share_of_atoms": 0.429, "formation_energy_eV_per_atom": -1.979, "structure_is_from": "the Materials Project"}], "energy_above_that_mixture_meV_per_atom": 11}, "structure": {"cell": {"a": 8.145, "b": 13.077, "c": 4.55}, "sites": [["K", "4c", 0.0895, 0.3172, 0.0005], ["Sn", "2a", 0, 0, 0.5141], ["Br", "4c", 0.1322, 0.7913, 0.5027], ["Br", "4c", 0.2342, 0.0502, 0.9867]], "relaxed_in": "r²SCAN+rVV10", "before_relaxation": {"source": "a guess, made by putting other elements into another crystal's structure, and relaxing or resizing it with learned potentials", "space_group": "P2", "cell": {"a": 8.181, "b": 4.58, "c": 13.386, "beta": 90}, "sites": [["K", "2e", 0.0857, 0, 0.3183], ["K", "2e", 0.414, 0.9994, 0.8171], ["Sn", "1a", 0, 0.489, 0], ["Sn", "1d", 0.5, 0.4961, 0.5], ["Br", "2e", 0.1312, 0.4984, 0.7947], ["Br", "2e", 0.2339, 0.0241, 0.049], ["Br", "2e", 0.2676, 0.0092, 0.5495], ["Br", "2e", 0.3679, 0.5002, 0.2952]]}}, "notes_on_the_results": {"notes": ["The crystal's relaxation began in space group P2 with 14 atoms in the primitive cell, and ended within 0.03 Å of the higher symmetry of space group P2_12_12.", "Through its 6 Br, Sn shares edges with 2 Sn. That count leaves out K.", "Another structure of this formula, one built by analogy with a form of K₂HgCl₄, in space group P2, lies 1 meV per atom above the crystal, which counts as a tie, and has nearly the same volume.", "No moments survive from a start with parallel spins.", "The band gap is indirect, from the zone-boundary point k = (0, 0, 0.5) to the zone-boundary point k = (0.5, 0.5, 0). The least direct gap lies at the zone-boundary point k = (0.5, 0.5, 0). Here k is in the reciprocal axes of the conventional cell."], "on_the_method": {"known_error": "On compounds with a large volume per atom in our tests, it missed measured formation enthalpies by 0.06 eV per atom and volumes by 1.7% on average. Its competing phases and elements may have used any of our builds. Put on one zero, their energies agreed within 0.13 meV per atom in nine of ten, but about one magnetic run in fifty ended in another state."}}, "run_times": {"relaxation_and_ground_state": ["The learned potential PET-MAD, first guess at the structure, which DFT may not use (14 atoms): 14 s on 4 vCPUs (AMD EPYC).", "r²SCAN+rVV10 single point (14 atoms, 24 k-points, spin-polarised): 6 s on 16 vCPUs (AMD EPYC).", "r²SCAN+rVV10 single point (14 atoms, 16 k-points): 26 s on 4 vCPUs (Intel Xeon).", "r²SCAN+rVV10 relaxation, 2 runs (14 atoms): 9 s (96 k-points, 2 steps) and 14 s (24 k-points, 11 steps) on 16 vCPUs (AMD EPYC).", "r²SCAN+rVV10 single point with band energies, 2 runs (14 atoms, 24 k-points): 8 s (bands at 45 k-points) and 18 s (bands at 22 k-points) on 16 vCPUs.", "r²SCAN+rVV10+SOC single point with band energies (14 atoms, 16 k-points, bands at 12 k-points): 11 s on 16 vCPUs (AMD EPYC).", "Together these used 20 vCPU-minutes."]}}